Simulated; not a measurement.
{"formula": "Cs2Cd3Te4", "space_group": "Ibam", "property": "relaxed structure and ground state", "method": {"name": "PBE", "program": "VASP 6.6.1", "in_general": "The crystal is relaxed with density functional theory in VASP, a plane-wave PAW code, using PBE, a GGA functional, with spin. DFT starts from a learned potential's guess (PET-MAD or PET-OMat) where that lies near the starting structure, and from the starting structure too where the guess goes far. A few collinear magnetic orders are tried wherever a moment survives, and the relaxation keeps the starting symmetry unless such an order lowers it. All this is at 0 K, for perfectly ordered crystals, without zero-point energy, spin–orbit coupling, a Hubbard U or long-range dispersion forces. VASP gives the energies, forces and stresses, and our own optimiser moves the atoms and the cell, with the stress corrected for the finite cutoff.", "caveats": ["Spin–orbit coupling, which is left out, may narrow this gap. In our tests on 257 tellurides, pooled over methods from PBE and r²SCAN to hybrids and G₀W₀, it took 0.2 eV off the gap in the median, and up to 0.6."]}, "structure": {"cell": {"a": 6.893, "b": 13.428, "c": 15.811}, "sites": [["Cs", "8j", 0.2316, 0.3769, 0], ["Cd", "4a", 0, 0, 0.25], ["Cd", "8g", 0, 0.2733, 0.25], ["Te", "16k", 0.2227, 0.8681, 0.3568]], "relaxed_in": "PBE", "starting_structure": "a measured one from the Crystallography Open Database", "before_relaxation": {"space_group": "Ibam", "cell": {"a": 6.667, "b": 13.01, "c": 15.39}, "sites": [["Cs", "8j", 0.2312, 0.378, 0], ["Cd", "4a", 0, 0, 0.25], ["Cd", "8g", 0, 0.2719, 0.25], ["Te", "16k", 0.2264, 0.8697, 0.3593]]}}, "values": {"volume_Å3_per_atom": 40.65, "density_g_per_cm3": 5.05, "formation_energy_eV_per_atom": -0.734, "band_gap_eV": 1.57, "least_direct_gap_eV": 1.57, "magnetic_order": "none"}, "measured": ["Measured at an unlisted temperature: a = 6.667 Å, b = 13.010 Å and c = 15.390 Å (Narducci and Ibers, Journal of Alloys and Compounds 306, 170, 2000; COD 1521662). The relaxed volume is 9.6% larger. In the measured cell, the relaxed fractional coordinates put every atom within 0.05 Å of its measured place."], "notes_on_the_results": {"notes": ["Relaxed Cs₂Cd₃Te₄: space group Ibam, 18 atoms in the primitive cell, 40.65 Å³ per atom, 5.05 g/cm³", "Neighbours: Cs has 8 Te at 3.99 to 4.18 Å [CsTe₈ cube]. Cd1 has 4 Te at 2.89 Å [CdTe₄ tetrahedron, angles 104 to 116°]. Cd2 has 4 Te (2 at 2.85 and 2 at 2.97 Å) and 2 Cd at 3.50 Å [CdTe₄ tetrahedron, angles 101 to 127°]. Te has 3 Cd (1 at 2.85, 1 at 2.89 and 1 at 2.97 Å) and 4 Cs at 3.99 to 4.18 Å.", "Formation energy: −0.734 eV per atom, from bcc Cs (space group Im-3m), hcp Cd (space group P6_3/mmc) and trigonal Te (space group P3_121).", "Magnetism: no moments survive from a start with parallel spins.", "Band gap (PBE): 1.57 eV, direct, at Γ. Spin–orbit coupling, which is left out, may narrow this gap. In our tests on 257 tellurides, pooled over methods from PBE and r²SCAN to hybrids and G₀W₀, it took 0.2 eV off the gap in the median, and up to 0.6."]}, "run_times": {"this_calculation": ["VASP, PBE single point (18 atoms, 16 k-points, spin-polarised, light settings): 74 s on 32 vCPUs (AMD EPYC).", "The learned potential PET-OMat, finite-difference Hessian to precondition DFT's relaxation, 2 runs (18 atoms): 8 s each on 4 vCPUs (Intel Xeon).", "VASP, PBE relaxation, 2 runs (18 atoms): 2.4 min (16 k-points, 4 steps) and 3.5 min (45 k-points, 3 steps) on 32 vCPUs.", "VASP, PBE single point with band energies (18 atoms, 24 k-points, bands at 52 k-points): 4.0 min on 32 vCPUs (Intel Xeon).", "Together these used 5.9 vCPU-hours."]}}